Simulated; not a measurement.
{"formula": "YCuZrS4", "space_group": "Imma", "property": "lattice thermal conductivity", "of": {"temperature_K": 600}, "method": {"name": "the phonons' Boltzmann equation with three-phonon, four-phonon and isotope scattering, and wave-like tunnelling between branches, on forces from r²SCAN", "program": "The DFT code, phono3py 4.13 and FourPhonon 1.3, with our own scripts for the force constants", "known_error": "In our tests near 300 K, some in PBEsol, crystals that were too anharmonic for this method or had imaginary modes came out at 0.3 to 4 times the measured value."}, "notes": ["The crystal is taken as perfectly ordered, and any mixing of its elements on one kind of site, as in a solid solution, would usually lower the conductivity, and greatly if their masses differ widely.", "An element's sites are numbered in the order in which the structure lists them.", "Wavevectors q are in the reciprocal axes of the conventional cell.", "The remaining notes are on the crystal's structure and ground state.", "r²SCAN puts Cu's and Ag's filled d levels too high, so such a compound's gap is typically 0.6 to 1.1 eV too narrow, and can close."], "caution": "Some of these results are doubtful; see the notes after them.", "structure": {"cell": {"a": 7.468, "b": 7.609, "c": 10.706}, "sites": [["Y", "4a", 0, 0, 0], ["Cu", "4e", 0, 0.25, 0.6218], ["Zr", "4c", 0.25, 0.25, 0.25], ["S", "8h", 0, 0.0113, 0.2548], ["S", "8i", 0.2446, 0.25, 0.4891]], "relaxed_in": "r²SCAN", "starting_structure": "a calculated one from the Alexandria database"}, "values": {"conductivity_W_per_m_K": null}, "ground_state": {"method": "r²SCAN", "program": "dft", "energy_above_hull_meV_per_atom": 8, "magnetic_order": "none"}, "notes_on_the_results": {"notes": ["The conductivity isn't settled, since at 600 K the calculated widths of its phonons are on average 8.5% of their frequencies, and we trust this perturbation theory only up to 8%. The fitted force constants give no imaginary phonon.", "The solution itself came to 1.52 W/(m K), as a mean over directions. That and the figures below may be far off, and count as no values. In our tests, crystals that were too anharmonic mostly came out at 0.4 to 0.9 times their measured conductivities, but CuI at 4 times. The force constants were fitted to the forces in 100 randomly displaced supercells, without the long-range forces of Born charges, for which the crystal's gap in r²SCAN is too narrow.", "By direction, the solution came to 1.74 W/(m K) along a, 1.37 along b and 1.45 along c.", "The heat capacity is 1.86 MJ/(m³ K). In displacements as large as classical thermal motion's, the cubic forces are 27% of the harmonic ones. The strongest bonds set that figure, which says little of a loosely held atom. Over all the modes, most of which carry little heat, the phonons' widths are on average 8.5% of their frequencies. Four-phonon collisions make 16% of the scattering of those that carry the heat.", "Half of the heat is carried by phonons below 36 cm⁻¹, and nine tenths below 121, in a spectrum that reaches 364. Half is carried by free paths of over 30 nm, in modes that hold 0.33% of the heat capacity. Half is carried by phonons that are faster than 2.6 km/s, and half by those that live longer than 9.6 ps. These medians follow whichever modes still carry the heat, so more scattering can raise them.", "By frequency, in steps of 20 cm⁻¹ from zero, the shares of the heat are 19, 37, 25, 6, 1, 2, 2, 1, 1 and 1%, with 5% above 200. By branch, counted from the lowest at each wavevector, the first 6 carry 31, 40, 14, 1, 1 and 0%, and the other 36 together 13%.", "These are the 8 modes with the largest shares of the heat on this mesh of 630 wavevectors, each with its number of equivalent wavevectors, its frequency, speed and lifetime, and their joint share: branch 2 at q = (1/9, 0, 0), ×2, 16 cm⁻¹, 3.2 km/s, 100 ps, 5.4%; branch 2 at q = (0, 0, 1/5), ×2, 20 cm⁻¹, 3.1 km/s, 54 ps, 3.7%; branch 1 at q = (0, 1/7, 0), ×2, 16 cm⁻¹, 2.6 km/s, 61 ps, 3.0%; branch 1 at q = (1/9, 0, 0), ×2, 14 cm⁻¹, 2.7 km/s, 80 ps, 3.0%; branch 2 at q = (1/9, 1/7, 0), ×4, 25 cm⁻¹, 2.9 km/s, 28 ps, 2.7%; branch 3 at q = (1/9, 0, 0), ×2, 28 cm⁻¹, 5.5 km/s, 16 ps, 2.6%; branch 2 at q = (1/9, 0, 1/5), ×4, 23 cm⁻¹, 2.8 km/s, 30 ps, 2.6%; branch 2 at q = (1/9, 1/7, 1/5), ×8, 31 cm⁻¹, 2.9 km/s, 15 ps, 2.5%. The modes nearest Γ also stand for the longer waves that the mesh misses, so their shares, and those of the lowest frequencies, depend on the mesh. The four-phonon rates are sampled at random, so the lifetime and share of a mode that is scattered mostly that way can be far off.", "It would be 18% higher without four-phonon scattering, the same with one isotope of each element, and the same by relaxation times. Tunnelling between modes gives 20% of it, or 0.31 W/(m K), which is left out of the shares of the heat above. Our own correction for the longest sound waves, which phono3py's mesh samples poorly, gives 14% of the conductivity. In grains of 100 nm, whose walls scatter every phonon, it is 1.14 W/(m K), or 75% as much. That includes 0.31 W/(m K) of tunnelling, which was calculated again with the walls' scattering added to the modes' widths. Of the heat in those grains, tunnelling aside, half is carried below 44 cm⁻¹ and nine tenths below 160, and the lowest three branches carry 78%. With tunnelling, the conductivity within such a grain is 1.26 W/(m K) along a, 1.06 along b and 1.09 along c. Tunnelling isn't calculated again for the mean values without four-phonon scattering and with one isotope of each element, but is held at 0.31 W/(m K).", "By the fitted force constants, the lowest optical mode at Γ is 60 cm⁻¹, with 41% of its kinetic energy on Y, 36% on Zr and 22% on S (16% on S2); and the lowest mode of the waves that double the cell, at q = (1/2, 0, 1/2), is 47 cm⁻¹, with 61% of its kinetic energy on Y and 29% on S (23% on S2). A mode can be low because its atoms are heavy, so these shares needn't show which atom is held most loosely.", "At 600 K its phonons are strongly damped. Heat then also shifts their frequencies, which is left out, and can change the value by a third or more.", "A separate calculation of its harmonic spectrum, by frozen waves, found no imaginary mode at its own wavevectors."]}, "run_times": {"this_property": ["Drawing of randomly displaced supercells: 2 s on 4 vCPUs (AMD EPYC).", "r²SCAN single point, 104 runs: from 19 s (42 atoms, 24 k-points) to 86 s (70 atoms, 36 k-points) on 16 vCPUs, summing to 63 min.", "phono3py and FourPhonon, phonon Boltzmann transport with three-phonon scattering and randomly sampled four-phonon processes, after a fit of force constants to given forces (14 atoms, 630 three-phonon q-points): 3.5 min on 16 vCPUs (Intel Xeon).", "Together these used 18 vCPU-hours."]}}